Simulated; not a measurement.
{"formula": "Mn3Pd12Al", "space_group": "P4/mmm", "property": "plasma frequency and Fermi velocity", "method": {"name": "r²SCAN", "program": "The DFT code and BoltzTraP2 26.3.1", "known_error": "In our tests on 28 metals, its plasma frequencies missed the measured ones by 13% in the median and were mostly too high, most of all in the magnets Fe and FeSn, at 1.7 and 2.6 times the measured."}, "notes": ["BoltzTraP2 interpolated the bands from 10584 irreducible k-points. The sums over the Fermi surface are at 300 K, without spin–orbit coupling. The plasma frequency is Drude's, unscreened. All electrons are taken to have one mean free path λ, which isn't calculated. Correlations that make electrons heavier are left out.", "These are the figures of the magnetic order that is given, and can change much with that order.", "The remaining notes are on the crystal's structure and ground state.", "r²SCAN can give a metal moments that are too large, or that the real one lacks, and can choose the wrong order."], "caution": "The crystal's structure or ground state is in some doubt; see the notes after the results.", "structure": {"cell": {"a": 3.9, "c": 15.527}, "sites": [["Mn", "1a", 0, 0, 0], ["Mn", "2g", 0, 0, 0.2518], ["Pd", "1c", 0.5, 0.5, 0], ["Pd", "1d", 0.5, 0.5, 0.5], ["Pd", "2h", 0.5, 0.5, 0.2513], ["Pd", "4i", 0, 0.5, 0.1256], ["Pd", "4i", 0, 0.5, 0.3779], ["Al", "1b", 0, 0, 0.5]], "relaxed_in": "r²SCAN", "starting_structure": "a calculated one from the Alexandria database"}, "values": {"plasma_frequency_eV": 4.94, "rms_fermi_velocity_1e5_m_per_s": 3.95, "resistivity_times_mean_free_path_1e-16_ohm_m2": 9.7, "lowest_plasma_frequency_eV": 4.66, "highest_plasma_frequency_eV": 5.07, "resistivity_times_mean_free_path_along_best_axis_1e-16_ohm_m2": 9.12, "resistivity_times_mean_free_path_along_worst_axis_1e-16_ohm_m2": 11.1, "spin_polarisation_of_current_percent": 20}, "ground_state": {"method": "r²SCAN", "program": "dft", "energy_above_hull_meV_per_atom": 16, "magnetic_order": "ferromagnetic", "kind_of_order_is_decided_in_this_method": false}, "notes_on_the_results": {"notes": ["The plasma frequency is 5.07 eV in the ab plane and 4.66 along c, with a root mean square of 4.94.", "The resistivity times λ is 9.12 × 10⁻¹⁶ Ω m² in the ab plane and 11.1 along c, with a harmonic mean of 9.70.", "The mean plasma frequency is 3.82 eV for the majority spin and 3.13 eV for the minority spin, which add in squares. In these sums the two spins have 0.33 and 0.55 states per eV and atom, with root-mean-square velocities of 4.97 and 3.17 × 10⁵ m/s. With one relaxation time, the current's spin polarisation is 20%, in favour of the majority spin.", "The remaining notes are on the crystal's structure and ground state.", "The magnetic order is undecided, since the lowest states are too close to rank with confidence."]}, "run_times": {"this_property": ["r²SCAN single point with band energies, 80 runs (16 atoms, 1,152 k-points, spin-polarised): from 50 s (bands at 160 k-points) to 4.0 min (bands at 258 k-points) on 16 vCPUs, summing to 1.9 h.", "BoltzTraP2, band interpolation and Boltzmann transport, 5 runs (16 atoms, 25 bands): from 8 s (44 irreducible k-points) to 26 s (1,467 irreducible k-points) on 4 vCPUs, summing to 78 s.", "BoltzTraP2, band interpolation and Boltzmann transport, 2 runs (16 atoms, 25 bands): 92 s (3,876 irreducible k-points) and 12 min (10,584 irreducible k-points) on 32 vCPUs (AMD EPYC).", "Together these used 37 vCPU-hours."]}}